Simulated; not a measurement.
{"formula": "Cu3NbTe3Se", "space_group": "R3m", "property": "second-order optical susceptibility", "method": {"name": "r²SCAN perturbation theory to third order, for the electrons at low frequency with the ions held, on the structure from r²SCAN+rVV10", "program": "The DFT code, with our own scripts for the figures over directions", "known_error": "In our tests on CdTe, ZnGeP₂, GaAs and ZnO, whose gaps in r²SCAN are under 1.5 eV, the largest entries were 1.2, 1.2, 1.35 and 3.2 times those measured with infrared light (ZnO's by Zu et al., arXiv:2304.14532), and a smaller entry was far rougher."}, "notes": ["The response has local fields but no excitons, and keeps r²SCAN's own gap, which is about 1.0 eV on its k-mesh, though a mesh can miss the band edges.", "d is half of χ⁽²⁾, in Voigt's notation with x along a and z along c. Symmetry, and Kleinman's at low frequency, gives the entries that aren't listed, and all change sign in the inverted crystal.", "A powder's d is Kurtz and Perry's root mean square over orientations, which ignores phase matching. The largest d is a size, without its sign.", "Copper's filled 3d levels lie too high in r²SCAN, which often makes the gap far too narrow, so the electrons' response may be several times too large.", "The values leave out spin–orbit coupling.", "The remaining notes are on the crystal's structure and ground state.", "r²SCAN+rVV10 puts Cu's and Ag's filled d levels too high, so such a compound's gap is typically 0.6 to 1.1 eV too narrow, and can close."], "values": {"powder_d_pm_per_V": 27.6, "largest_d_with_pump_and_harmonic_polarised_alike_pm_per_V": 40.4, "light_polarised_for_that_d": "at θ = 78° from z and φ = −30° from x", "d_pm_per_V": {"d22": 37.0, "d33": -18.3, "d31": 9.87}, "refractive_indices_for_light_polarised": {"across c": 3.012, "along c": 2.908}, "miller_ratio_pm_per_V": 0.057}, "structure": {"cell": {"a": 8.211, "c": 10.215}, "sites": [["Cu", "9b", 0.1641, 0.8359, 0], ["Nb", "3a", 0, 0, 0.1675], ["Te", "9b", 0.1757, 0.8243, 0.2538], ["Se", "3a", 0, 0, 0.9278]], "relaxed_in": "r²SCAN+rVV10", "starting_structure": "a calculated one from the Open Quantum Materials Database"}, "ground_state": {"method": "r²SCAN+rVV10", "program": "dft", "energy_above_hull_meV_per_atom": 2, "magnetic_order": "none"}, "notes_on_the_results": {"notes": ["Miller's ratio is the powder's d over the cube of the mean linear susceptibility. The run bounds its own numerical error at 0.09 pm/V in an entry of d."]}, "run_times": {"this_property": ["r²SCAN DFPT Raman tensors and χ⁽²⁾ with their ground state (8 atoms, 4×4×4 k-mesh, 7×7×7 k-mesh for the density and further k-points of its own for the field's response): 2.5 min on 16 vCPUs (AMD EPYC)."]}}